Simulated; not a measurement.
{"formula": "LiCu2O2", "space_group": "Pnma", "property": "magnetic ordering temperature, exchange couplings and magnons", "method": {"name": "r²SCAN+U (U = 3 eV on Cu) fit to collinear orders' energies, with a classical Monte Carlo", "program": "The DFT code and UppASD 6.0.2", "known_error": "Our tests had too few crystals with such spins to give its error."}, "notes": ["These values belong to the calculated collinear order, which may well not be the real one, and another order would have others.", "The couplings are from the energies of collinear orders, with the relaxed crystal held. 22 runs were made, in cells of up to 60 atoms. The k-meshes have 48 to 144 points.", "Without a U, this fit gave KCuF₃ five times its measured temperature, so with spins on Cu its temperatures may be far too high.", "The model leaves out anisotropy, which can hold a collinear order against a small gain.", "The Curie–Weiss temperature is much rougher than an ordering temperature, and can have the wrong sign where couplings compete.", "A coupling's neighbours are the number of such pairs that an atom of its first site has, on average.", "With the same couplings, quantum spins S would have mean-field and Curie–Weiss temperatures (S + 1)/S times as large as these classical ones.", "With a U the couplings and magnons may still be too strong. Classical spins order too low, which can hide that in the temperature.", "An element's sites are numbered as they come in the structure.", "The remaining notes are on the crystal's structure and ground state.", "In our tests on ten oxides and oxychlorides of divalent Cu, the gap in r²SCAN with a U missed measured ones by 0.4 eV on average, and was from 1.0 too narrow to 0.4 too wide.", "r²SCAN+U can choose the wrong magnetic order, or give one to a crystal that really has none."], "caution": "Some of these results are doubtful; see the notes after them.", "values": {"neel_temperature_K": null, "mean_field_temperature_K": null, "curie_weiss_temperature_K": 23, "model_keeps_the_order": false, "magnon_bandwidth_meV": null, "mean_spins_with_what_they_induce_μB": {"Cu1": 1.0}, "chief_couplings": [{"pair": "Cu1–Cu1", "distance_Å": 2.84, "neighbours": 2, "spins": "parallel", "J_meV": 9.1}, {"pair": "Cu1–Cu1", "distance_Å": 3.12, "neighbours": 2, "spins": "opposed", "J_meV": -0.24}, {"pair": "Cu1–Cu1", "distance_Å": 4.76, "neighbours": 2, "spins": "half opposed", "J_meV": 0.02}, {"pair": "Cu1–Cu1", "distance_Å": 5.09, "neighbours": 2, "spins": "opposed", "J_meV": 0.02}, {"pair": "Cu1–Cu1", "distance_Å": 5.1, "neighbours": 2, "spins": "parallel", "J_meV": 0.03}, {"pair": "Cu1–Cu1", "distance_Å": 5.54, "neighbours": 4, "spins": "half opposed", "J_meV": -0.12}, {"pair": "Cu1–Cu1", "distance_Å": 5.68, "neighbours": 2, "spins": "parallel", "J_meV": -3.6}, {"pair": "Cu1–Cu1", "distance_Å": 5.68, "neighbours": 2, "spins": "opposed", "J_meV": -1.6}, {"pair": "Cu1–Cu1", "distance_Å": 6.34, "neighbours": 4, "spins": "opposed", "J_meV": -0.18}, {"pair": "Cu1–Cu1", "distance_Å": 6.5, "neighbours": 2, "spins": "parallel", "J_meV": -0.14}, {"pair": "Cu1–Cu1", "distance_Å": 6.54, "neighbours": 4, "spins": "half opposed", "J_meV": -0.02}]}, "structure": {"cell": {"a": 5.669, "b": 2.841, "c": 12.443}, "sites": [["Li", "4c", 0.1293, 0.25, 0.0718], ["Cu", "4c", 0.1229, 0.25, 0.4036], ["Cu", "4c", 0.1226, 0.25, 0.7562], ["O", "4c", 0.1161, 0.25, 0.6064], ["O", "4c", 0.1351, 0.25, 0.907]], "relaxed_in": "r²SCAN+U (U = 3 eV on Cu)", "starting_structure": "a calculated one from the Materials Project"}, "measured": ["The measured magnetic order is antiferromagnetic, in an incommensurate helix, at 12 K, by neutron diffraction and NMR, on a single crystal (Kobayashi et al., arXiv:0904.4016, 2009).", "The measured Néel temperature is about 24.5 K, the upper of two transitions, by neutron diffraction, on a single crystal (Kobayashi et al., arXiv:0904.4016, 2009).", "A real order can be non-collinear, or repeat over a longer distance than any of the few arrangements that are calculated."], "ground_state": {"method": "r²SCAN+U", "program": "dft", "energy_above_hull_meV_per_atom": 0, "magnetic_order": "antiferromagnetic"}, "notes_on_the_results": {"notes": ["They are fitted to E = −Σ J e·e over pairs of unit vectors, so a positive J favours parallel spins. There are 12 couplings, out to 7.4 Å, which take in those of longer bonds. Of the couplings, 1 is too small to tell from none, and taken as none. The fit misses the energies by 0.01 meV per spin, where those energies span 22 meV per spin.", "All of one atom's couplings add up to: Cu1 +15.0 meV. In such a sum each counts as positive where it favours this order. In the model, parallel spins lie 4.6 meV per spin above this order, with the structure held.", "Cooled in UppASD, the model ends in a spiral or canted state, 0.97 meV per spin below this order. That gain is 11.4% of the cooled state's energy. In that state the Cu1–Cu1 pairs at 2.84 Å that are parallel in this order have a mean cosine of +0.62, and the Cu1–Cu1 pairs at 5.68 Å that are parallel in this order have a mean cosine of −0.22.", "In a classical Monte Carlo (UppASD) the cooled state orders at 20 K, against 65 K in mean field. Since that state isn't the collinear order that was calculated, neither of its temperatures is given as a value. In one direction its order has next to no stiffness, since its layers or chains are hardly coupled or since couplings cancel, and a lone layer or chain of such spins never quite orders. So the Monte Carlo's figure is only an estimate: the temperature at which the order spreads across the finite sample that was simulated, or across one of its layers. Whether and where the real crystal orders would depend on its anisotropy and on quantum fluctuations, which are left out."]}, "run_times": {"this_property": ["r²SCAN+U single point, 22 runs (spin-polarised): from 21 s (20 atoms, 144 k-points) to 7.5 min (60 atoms, 48 k-points) on 16 vCPUs (Intel Xeon), summing to 44 min.", "UppASD, classical Heisenberg Monte Carlo temperature scan with the model's ground state (8 spins and 112 couplings per cell, supercells of some thousands of spins): 51 s on 16 vCPUs (AMD EPYC).", "Together these used 12 vCPU-hours."]}}